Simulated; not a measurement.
{"formula": "Ba3Rh(CN)3", "space_group": "P6_3/m", "property": "phonon spectrum", "method": {"name": "harmonic phonons by finite displacements in r²SCAN", "program": "The DFT code for the forces and phonopy 4.13 for the interpolation, with our own scripts for the force constants and sums", "known_error": "In our tests of r²SCAN on insulators without moments, the highest optical frequency at Γ, without any longitudinal shift, was typically 1.3% from the measured one (91 crystals) and the entropy at 298 K 1.2% (62), with nine in ten within about 6 and 4%, but one soft polar mode was 30% too low."}, "notes": ["The force constants are from frozen waves at 4 distinct wavevectors, on a superlattice that is at least 11 Å across.", "The LO–TO splitting is from Born charges and ε∞ found by perturbation theory with r²SCAN.", "The sums over the modes are given whether or not the crystal survives to each temperature, and leave out anharmonicity and thermal expansion.", "An instability between the calculated wavevectors could be missed, as could a weak one to a uniform strain.", "The Debye temperature is that of a Debye spectrum with the same mean frequency, and can lie far from the usual one, which rests on the sound waves."], "caution": "Some of these results are doubtful; see the notes after them.", "values": {"has_imaginary_modes": false, "highest_frequency_cm-1": 1781, "optical_frequencies_at_gamma_cm-1": [51, 52, 52, 64, 64, 65, 65, 67, 72, 72, 73, 73, 75, 86, 104, 108, 110, 116, 116, 123, 123, 145, 164, 164, 165, 165, 173, 205, 205, 207, 209, 209, 215, 375, 377, 484, 484, 485, 485, 486, 486, 487, 487, 507, 508, 535, 535, 535, 535, 550, 551, 1695, 1695, 1722, 1722, 1767, 1781], "frequencies_at_zone_boundary_cm-1": {"M": [30, 36, 41, 43, 55, 57, 59, 64, 64, 66, 69, 70, 80, 84, 92, 93, 99, 104, 106, 109, 110, 112, 119, 129, 146, 151, 167, 167, 184, 202, 204, 205, 208, 210, 211, 213, 376, 377, 482, 484, 484, 485, 487, 487, 487, 488, 510, 510, 534, 534, 539, 539, 550, 551, 1695, 1697, 1727, 1752, 1777, 1778], "A": [47, 47, 47, 47, 57, 57, 63, 63, 63, 63, 89, 89, 101, 101, 101, 101, 104, 104, 116, 116, 119, 119, 119, 119, 158, 158, 158, 158, 161, 161, 226, 226, 226, 226, 237, 237, 375, 375, 481, 481, 481, 481, 485, 485, 485, 485, 507, 507, 534, 534, 534, 534, 568, 568, 1698, 1698, 1698, 1698, 1769, 1769], "L": [51, 51, 55, 55, 59, 59, 67, 67, 84, 84, 88, 88, 98, 98, 101, 101, 102, 102, 107, 107, 117, 117, 125, 125, 150, 150, 163, 163, 171, 171, 226, 226, 228, 228, 232, 232, 376, 376, 481, 481, 481, 481, 483, 483, 486, 486, 509, 509, 534, 534, 535, 535, 567, 567, 1700, 1700, 1708, 1708, 1767, 1767]}, "dispersion_cm-1": {"(ζ, 0, 0)": {"ζ = 0": [0, 0, 0, 51, 52, 52, 63, 63, 65, 65, 67, 72, 72, 73, 73, 75, 86, 104, 108, 110, 116, 116, 123, 140, 145, 164, 164, 165, 173, 205, 205, 207, 209, 209, 210, 215, 375, 377, 484, 485, 485, 486, 486, 487, 487, 487, 507, 508, 535, 535, 535, 543, 550, 551, 1695, 1695, 1722, 1767, 1768, 1781], "ζ = 1/4*": [14, 19, 39, 45, 55, 56, 58, 61, 65, 69, 69, 69, 77, 80, 81, 82, 90, 104, 107, 109, 114, 118, 120, 135, 146, 157, 165, 167, 176, 204, 205, 207, 207, 210, 210, 214, 375, 377, 482, 485, 485, 485, 487, 487, 487, 488, 509, 509, 533, 534, 537, 543, 550, 551, 1695, 1696, 1724, 1760, 1772, 1781], "ζ = 1/2": [30, 36, 41, 43, 55, 57, 59, 64, 64, 66, 69, 70, 80, 84, 92, 93, 99, 104, 106, 109, 110, 112, 119, 129, 146, 151, 167, 167, 184, 202, 204, 205, 208, 210, 211, 213, 376, 377, 482, 484, 484, 485, 487, 487, 487, 488, 510, 510, 534, 534, 539, 539, 550, 551, 1695, 1697, 1727, 1752, 1777, 1778]}, "(ζ, ζ, 0)": {"ζ = 0": [0, 0, 0, 51, 52, 52, 63, 63, 65, 65, 67, 72, 72, 73, 73, 75, 86, 104, 108, 110, 116, 116, 123, 140, 145, 164, 164, 165, 173, 205, 205, 207, 209, 209, 210, 215, 375, 377, 484, 485, 485, 486, 486, 487, 487, 487, 507, 508, 535, 535, 535, 543, 550, 551, 1695, 1695, 1722, 1767, 1768, 1781], "ζ = 1/3*": [41, 41, 42, 42, 46, 47, 63, 63, 63, 69, 77, 77, 81, 81, 85, 96, 105, 105, 105, 105, 112, 117, 117, 125, 147, 147, 160, 178, 192, 192, 204, 207, 207, 211, 211, 213, 376, 376, 481, 483, 486, 487, 487, 487, 487, 488, 511, 511, 532, 537, 537, 540, 551, 551, 1695, 1712, 1712, 1751, 1778, 1778], "ζ = 1/2": [30, 36, 41, 43, 55, 57, 59, 64, 64, 66, 69, 70, 80, 84, 92, 93, 99, 104, 106, 109, 110, 112, 119, 129, 146, 151, 167, 167, 184, 202, 204, 205, 208, 210, 211, 213, 376, 377, 482, 484, 484, 485, 487, 487, 487, 488, 510, 510, 534, 534, 539, 539, 550, 551, 1695, 1697, 1727, 1752, 1777, 1778]}, "(0, 0, ζ)": {"ζ = 0": [0, 0, 0, 51, 52, 52, 63, 63, 65, 65, 67, 72, 72, 73, 73, 75, 86, 108, 110, 116, 116, 121, 123, 123, 145, 164, 164, 165, 165, 173, 205, 205, 209, 209, 215, 254, 375, 377, 484, 484, 485, 485, 486, 486, 487, 487, 507, 508, 535, 535, 535, 535, 551, 567, 1695, 1695, 1722, 1722, 1767, 1781], "ζ = 1/4*": [26, 26, 52, 52, 52, 61, 61, 63, 67, 69, 69, 87, 87, 88, 91, 91, 92, 97, 116, 116, 118, 118, 122, 122, 151, 161, 161, 161, 161, 170, 215, 215, 218, 218, 222, 249, 374, 376, 483, 483, 483, 483, 485, 485, 486, 486, 507, 508, 534, 534, 535, 535, 558, 569, 1693, 1693, 1713, 1713, 1766, 1776], "ζ = 1/2": [47, 47, 47, 47, 57, 57, 63, 63, 63, 63, 89, 89, 101, 101, 101, 101, 104, 104, 116, 116, 119, 119, 119, 119, 158, 158, 158, 158, 161, 161, 226, 226, 226, 226, 237, 237, 375, 375, 481, 481, 481, 481, 485, 485, 485, 485, 507, 507, 534, 534, 534, 534, 568, 568, 1698, 1698, 1698, 1698, 1769, 1769]}}, "density_of_states": {"bin_width_cm-1": 100, "percent_of_modes": [28, 22, 10, 3, 13, 13, 0, 0, 0, 0, 0, 0, 0, 0, 0, 0, 3, 7]}, "mean_frequency_cm-1": 393, "mean_frequency_by_element_cm-1": {"Ba": 85, "Rh": 179, "C": 686, "N": 479}, "debye_temperature_of_the_mean_frequency_K": 754, "widest_gap_cm-1": 1124, "branch_groups": [{"branches": 36, "range_cm-1": [0, 254], "kinetic_energy_percent": {"Ba": 50, "N": 30, "Rh": 14}}, {"branches": 2, "range_cm-1": [374, 377], "kinetic_energy_percent": {"C": 87, "N": 13}}, {"branches": 8, "range_cm-1": [479, 488], "kinetic_energy_percent": {"C": 75, "N": 17}}, {"branches": 2, "range_cm-1": [507, 511], "kinetic_energy_percent": {"N": 57, "C": 42}}, {"branches": 4, "range_cm-1": [532, 544], "kinetic_energy_percent": {"C": 53, "N": 37}}, {"branches": 2, "range_cm-1": [550, 569], "kinetic_energy_percent": {"C": 83, "N": 11}}, {"branches": 6, "range_cm-1": [1693, 1781], "kinetic_energy_percent": {"C": 57, "N": 43}}], "zero_point_energy_meV_per_atom": 73.1, "vibrational_free_energy_meV_per_atom": {"50 K": 72, "100 K": 68, "200 K": 52, "298 K": 27, "600 K": -86, "1000 K": -288}, "vibrational_entropy_J_per_K_mol_atoms": {"50 K": 4.3, "100 K": 10.8, "200 K": 20.8, "298 K": 28.0, "600 K": 42.6, "1000 K": 54.3}, "isochoric_heat_capacity_J_per_K_mol_atoms": {"50 K": 7.0, "100 K": 11.9, "200 K": 16.8, "298 K": 19.3, "600 K": 22.2, "1000 K": 23.6}, "isochoric_specific_heat_at_298_K_J_per_g_K": 0.325, "mean_on_site_force_constant_N_per_m": {"Ba": 74, "Rh": 349, "C": 526, "N": 421}, "rms_displacement_along_one_axis_at_298_K_Å": null, "rms_displacement_along_one_axis_at_0_K_Å": null, "rms_displacement_by_axis_at_298_K_Å": null}, "measured": ["Measured: highest zone-centre phonon 1728 cm⁻¹ (powder, Raman spectroscopy)."], "structure": {"cell": {"a": 9.269, "c": 5.818}, "sites": [["Ba", "6h", 0.3755, 0.0688, 0.25], ["Rh", "2c", "1/3", "2/3", 0.25], ["C", "6h", 0.1458, 0.698, 0.25], ["N", "6h", 0.0286, 0.7244, 0.25]], "relaxed_in": "r²SCAN", "starting_structure": "a calculated one from the Materials Project"}, "ground_state": {"method": "r²SCAN", "program": "dft", "energy_above_hull_meV_per_atom": 0, "magnetic_order": "none"}, "notes_on_the_results": {"notes": ["No mode is imaginary at the wavevectors that were calculated. Between them the interpolation dips to 3i cm⁻¹ in a few modes, which is probably its own error.", "The optical frequencies at Γ are without the shift of the longitudinal modes, which takes none above the highest.", "The zone's boundary is listed only where a wave doubles the cell. The softest mode there has 80% of its kinetic energy on Ba and 12% on Rh, and moves the atoms mostly perpendicular to c. Ba moves furthest.", "The displacements are unsettled and may be far off, and the sums at 50 to 200 K are less sure than the rest, since they rest on the longest waves, which the interpolation makes too soft.", "The dispersion's lines are in the reciprocal axes of the conventional cell, and run from Γ up to the wave that doubles the primitive cell. A point with * is interpolated, which is least sure for the lowest branches, and can make a real mode imaginary. At ζ = 0 the longitudinal modes have their shift for that direction. Here the interpolation may well make the lowest modes too soft.", "The remaining notes are on the crystal's structure and ground state.", "At its size, the gap in r²SCAN is typically 20 to 40% too narrow, by our tests, and can be under half the real one."]}, "run_times": {"this_property": ["r²SCAN single point, 56 runs: from 23 s (20 atoms, 288 k-points) to 2.5 min (40 atoms, 144 k-points) on 16 vCPUs (AMD EPYC), summing to 98 min.", "r²SCAN DFPT permittivity and Born charges with their ground state (20 atoms, 96 k-points, further k-points of its own for the field's response): 33 s on 16 vCPUs (AMD EPYC).", "phonopy, phonon spectrum and thermal properties from given force constants (20 atoms): 9 s on 4 vCPUs (Intel Xeon).", "phonopy, phonon density of states from given force constants (20 atoms): 3 s on 4 vCPUs (Intel Xeon).", "phonopy, phonon dispersion from given force constants (20 atoms): 2 s on 4 vCPUs (Intel Xeon).", "Together these used 26 vCPU-hours."]}}